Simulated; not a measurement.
{"formula": "Ga2SbAs", "space_group": "I-42d", "property": "Mössbauer parameters", "of": {"nucleus": "121Sb"}, "method": {"name": "r²SCAN+rVV10", "program": "dft", "known_error": "In our tests its isomer shifts missed 16 measured ones by 0.5 mm/s on average, and its quadrupole couplings missed 83 measured ones of various elements, three of them Sb's, by 10% in the median."}, "notes": ["The parameters are for atoms at rest. Velocities are for the γ ray of 37.13 keV. The coupling is eQVzz, for the ground level's tabulated quadrupole moment Q of −543 mb (Stone, IAEA, INDC(NDS)-0833, 2021).", "The isomer shift is against InSb, from the density at the nucleus by a straight line that is fitted to the measured shifts of 16 sites. In our tests that line put InSb itself at +0.47 mm/s, and not at zero. How well it ranks similar crystals hasn't been tested.", "Spin–orbit coupling is left out, which can move the gradients at and beside Sb. In our tests it moved some heavy elements' by next to nothing, and Bi's in Bi₂Se₃ by over half.", "The remaining notes are on the crystal's structure and ground state.", "Without spin–orbit coupling, a narrow gap in r²SCAN+rVV10 of a compound of Sb, Te, Hg or Tl can be too wide as well as too narrow.", "With spin–orbit coupling a gap in r²SCAN+rVV10 is usually too narrow, so it needn't be nearer the real one than the gap without."], "structure": {"cell": {"a": 5.88, "c": 11.717}, "sites": [["Ga", "8d", 0.2749, 0.25, 0.125], ["Sb", "4a", 0, 0, 0], ["As", "4b", 0, 0, 0.5]], "relaxed_in": "r²SCAN+rVV10", "starting_structure": "a calculated one from the Alexandria database"}, "values": {"sites": {"Sb": {"isomer_shift_mm_per_s": 0.86, "quadrupole_coupling_mm_per_s": 0.35, "Vzz_1e21_V_per_m2": -0.8, "asymmetry": 0, "Vzz_axis": "along c"}}}, "ground_state": {"method": "r²SCAN+rVV10", "program": "dft", "energy_above_hull_meV_per_atom": 17, "magnetic_order": "none"}, "notes_on_the_results": {"notes": ["By Löwdin's projections, Sb's valence shell holds 1.40 s and 3.39 p electrons, of which the p orbital along the axis of Vzz holds 1.13 electrons, and the two across it 1.13 each on average. These counts move charge from anions to cations, so they compare only between sites with like neighbours, and to about 0.03 electron. In our tests an imbalance of under 0.2 electron followed the gradient poorly. In a few test crystals an s electron was worth about −19 mm/s of shift, and a p electron +1."]}, "run_times": {"this_property": ["r²SCAN+rVV10 single point with electric field gradients (8 atoms, 200 k-points): 18 s on 4 vCPUs (AMD EPYC).", "r²SCAN+rVV10 single point (8 atoms, 200 k-points): 22 s on 4 vCPUs (AMD EPYC).", "Together these used 2.7 vCPU-minutes."]}}